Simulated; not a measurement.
{"formula": "CsTmZnTe3", "space_group": "Cmcm", "property": "relaxed structure and ground state", "method": {"name": "B3LYP", "program": "our DFT code", "in_general": "The crystal is relaxed with density functional theory in our DFT code, a plane-wave PAW code, using B3LYP, a hybrid functional that was fitted to molecules, with a fifth of exact exchange, with spin. DFT starts from a learned potential's guess (PET-MAD or PET-OMat) where that lies near the starting structure, and from the starting structure too where the guess goes far. A few collinear magnetic orders are tried wherever a moment survives, and the relaxation keeps the starting symmetry unless such an order lowers it. All this is at 0 K, for perfectly ordered crystals, without zero-point energy, spin–orbit coupling, a Hubbard U or long-range dispersion forces. Here r²SCAN relaxes each crystal first and searches its magnetic orders. B3LYP then relaxes it again on a coarser k-mesh, and its energy is corrected to the usual mesh by the change that r²SCAN shows between the two. In HSE06, where we tested it, that leaves an error of about 2 meV per atom in an insulator, and up to 20 in a metal. Where both functionals give a crystal no moments and a gap of over 0.15 eV, and r²SCAN shows that the coarser mesh displaces its structure, that is corrected in the same way.", "caveats": ["Holding 4f in the core can leave false steps in formation energy against La and Lu, which keep it in the valence. We haven't measured them in B3LYP. A frozen 4f shell overstates the lanthanides' contraction. In our r²SCAN tests against measured cells, insulators' volumes were typically 2% too large with Pr or Nd and 1 to 2% too small with Dy to Tm, against 0.5% too large with Y, La or Lu.", "Spin–orbit coupling, which is left out, may narrow this gap. In our tests on 257 tellurides, pooled over methods from PBE and r²SCAN to hybrids and G₀W₀, it took 0.2 eV off the gap in the median, and up to 0.6.", "Our PAW files hold the 4f electrons of Tm in the core, as those of a trivalent ion, so its 4f moments and levels are left out unless a method treats that shell by name."]}, "notes": ["Tm is calculated as trivalent, with its 4f electrons held in the core, so their moment and levels are left out. Its PAW file is pslibrary's, regenerated by Quantum ESPRESSO 7.5's atomic code with an added f projector that was set by agreement with VASP.", "Holding 4f in the core can leave false steps in formation energy against La and Lu, which keep it in the valence. We haven't measured them in B3LYP. A frozen 4f shell overstates the lanthanides' contraction. In our r²SCAN tests against measured cells, insulators' volumes were typically 2% too large with Pr or Nd and 1 to 2% too small with Dy to Tm, against 0.5% too large with Y, La or Lu."], "structure": {"cell": {"a": 4.487, "b": 17.591, "c": 11.853}, "sites": [["Cs", "4c", 0, 0.2536, 0.25], ["Tm", "4a", 0, 0, 0], ["Zn", "4c", 0, 0.5362, 0.25], ["Te", "4c", 0, 0.9423, 0.25], ["Te", "8f", 0, 0.3855, 0.5579]], "relaxed_in": "B3LYP", "starting_structure": "a measured one from the Crystallography Open Database", "before_relaxation": {"space_group": "Cmcm", "cell": {"a": 4.347, "b": 16.712, "c": 11.516}, "sites": [["Cs", "4c", 0, 0.2551, 0.25], ["Tm", "4a", 0, 0, 0], ["Zn", "4c", 0, 0.5396, 0.25], ["Te", "4c", 0, 0.9411, 0.25], ["Te", "8f", 0, 0.3784, 0.5545]]}}, "values": {"volume_Å3_per_atom": 38.99, "density_g_per_cm3": 5.32, "formation_energy_eV_per_atom": -1.32, "band_gap_eV": 2.59, "least_direct_gap_eV": 2.59, "magnetic_order_without_4f_moments": "none"}, "measured": ["Measured at 153 K: a = 4.347 Å, b = 16.712 Å and c = 11.516 Å (Yao et al., Inorganic Chemistry, 2004; COD 4312037). The relaxed volume is 11.8% larger. In the measured cell, the relaxed fractional coordinates put every atom within 0.13 Å of its measured place."], "notes_on_the_results": {"notes": ["Relaxed CsTmZnTe₃: space group Cmcm, 12 atoms in the primitive cell, 38.99 Å³ per atom, 5.32 g/cm³", "Neighbours: Cs has 8 Te (2 at 4.01, 4 at 4.03 and 2 at 4.32 Å). Tm has 6 Te (4 at 3.09 and 2 at 3.13 Å) [TmTe₆ octahedron, angles 87 to 93°]. Zn has 4 Te (2 at 2.66 and 2 at 2.79 Å) [ZnTe₄ tetrahedron, angles 107 to 118°]. Te1 has 2 Zn at 2.79 Å (107° apart), 2 Tm at 3.13 Å and 2 Cs at 4.01 Å. Te2 has 1 Zn at 2.66 Å, 2 Tm at 3.09 Å and 3 Cs (2 at 4.03 and 1 at 4.32 Å). The shortest Tm–Zn distance is 3.77 Å.", "Formation energy: −1.320 eV per atom, from bcc Cs (space group Im-3m), hcp Tm (space group P6_3/mmc, with weak ferrimagnetic 5d moments in B3LYP), hcp Zn (space group P6_3/mmc) and trigonal Te (space group P3_121).", "Magnetism: no moments. Tm's 4f moment is left out, since its 4f electrons are held in the core.", "r²SCAN had relaxed the crystal to 36.17 Å³ per atom.", "Band gap (B3LYP): 2.59 eV, direct, at Γ. Spin–orbit coupling, which is left out, may narrow this gap. In our tests on 257 tellurides, pooled over methods from PBE and r²SCAN to hybrids and G₀W₀, it took 0.2 eV off the gap in the median, and up to 0.6. On this structure r²SCAN's gap is 1.85 eV, and direct."]}, "run_times": {"this_calculation": ["Our DFT code, r²SCAN single point, 3 runs (12 atoms): from 8 s (20 k-points) to 21 s (24 k-points, spin-polarised) on 4 vCPUs (Intel Xeon), summing to 47 s.", "Our DFT code, r²SCAN relaxation (12 atoms, 24 k-points, 6 steps): 23 s on 4 vCPUs (Intel Xeon).", "Our DFT code, r²SCAN relaxation (12 atoms, 120 k-points, 3 steps): 14 s on 16 vCPUs (Intel Xeon).", "Our DFT code, B3LYP relaxation (12 atoms, 20 k-points, 10 steps): 15 min on 16 vCPUs (Intel Xeon).", "Our DFT code, r²SCAN single point with band energies (12 atoms, 24 k-points, bands at 48 k-points): 12 s on 16 vCPUs (Intel Xeon).", "Our DFT code, r²SCAN single point with band energies (12 atoms, 24 k-points, bands at 4 k-points): 8 s on 4 vCPUs (AMD EPYC).", "Our DFT code, B3LYP single point with band energies (12 atoms, 24 k-points, bands at 1 k-point): 86 s on 16 vCPUs (AMD EPYC).", "Together these used 4.5 vCPU-hours."]}}